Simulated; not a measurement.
{"formula": "Rb2Mg2HF5", "space_group": "P4/mmm", "property": "orbital make-up of the electronic states", "method": {"name": "r²SCAN, with Löwdin's projections of the states", "program": "our DFT code", "known_error": "In our tests on 61 crystals, our DFT code and VASP agreed within 0.05 eV on a centre and 1 point on a share nine times in ten, but another choice of orbitals often changes a share by 10 to 60% of itself, and typically moves a centre by 0.1 eV, or by 0.3 for an early metal's d and 0.7 for a metal's p."}, "notes": ["Our DFT code projects the states on free atoms' orbitals, made orthogonal by Löwdin's method, and our own script averages over energy, so counts and shares are approximate.", "A shell's centre is the mean energy of the middle 80% of its filled states, over all its element's atoms, and its marks are the means around their 10% and 90% points. Its count includes its share of the bonds, so a formally empty shell has one too.", "What a shell has below the lowest energy that is counted, as in the 2s bands of N, O and F, is left out, so its count can be short.", "Energies are from the valence-band top, and states are counted down to −12 eV, or −17 for Rb 4p. A shell may have gaps between its marks, so its centre is a mean and needn't be a level. Weight in a distant band can pull a mark far out, and the centre too.", "The shares of the highest filled and the lowest empty state are means over any states that are degenerate with them. Those within 0.3 eV can differ, since a flatter band nearby can outweigh that state.", "These states are calculated without spin–orbit coupling, which would split Rb 4p.", "The remaining notes are on the crystal's structure and ground state.", "The gap of a halide in r²SCAN is typically 25 to 35% too narrow, by our tests."], "caution": "Some of these results are doubtful; see the notes after them.", "structure": {"cell": {"a": 5.753, "c": 4.063}, "sites": [["Rb", "2e", 0, 0.5, 0.5], ["Mg", "1a", 0, 0, 0], ["Mg", "1c", 0.5, 0.5, 0], ["H", "1b", 0, 0, 0.5], ["F", "1d", 0.5, 0.5, 0.5], ["F", "4j", 0.2503, 0.2503, 0]], "relaxed_in": "r²SCAN", "starting_structure": "a calculated one, made by putting other elements into a structure from the Materials Project or the Crystallography Open Database and relaxing it with the learned potential PET-OMat"}, "values": {"filled_shells": {"Rb 4p": {"electrons_per_atom": 6.0, "centre_eV": -8.78, "lower_mark_eV": -9.0, "upper_mark_eV": -7.9}, "H 1s": {"electrons_per_atom": 1.7, "centre_eV": -0.41, "lower_mark_eV": -2.1, "upper_mark_eV": -0.2}, "F 2p": {"electrons_per_atom": 5.8, "centre_eV": -3.56, "lower_mark_eV": -4.9, "upper_mark_eV": -2.8}}, "shares_within_0.3_eV_of_the_valence_band_top_percent": {"H 1s": 80, "F 2p": 10, "the rest": 10}, "shares_within_0.3_eV_of_the_conduction_band_bottom_percent": {"F 2p": 5, "H 1s": 4, "the rest": 91}, "shares_of_the_highest_filled_state_percent": {"H 1s": 89, "F 2p": 7, "the rest": 4}, "shares_of_the_lowest_empty_state_percent": {"H 1s": 10, "F 2p": 2, "the rest": 88}}, "ground_state": {"method": "r²SCAN", "program": "our DFT code", "energy_above_hull_meV_per_atom": 10, "magnetic_order": "none"}, "notes_on_the_results": {"notes": ["The highest energy at which Rb 4p holds most of the states is −8.48 eV, and the next band begins 2.60 eV above that.", "The rest of the states lies in shells that aren't named, such as most elements' outer s, or in no orbital, as between the atoms. At the conduction-band bottom it is so large that the named shells are a poor description. Most metals' empty p shells aren't projected on, so their neighbours' counts and shares take in part of that weight."]}, "run_times": {"this_property": ["Our DFT code, r²SCAN single point with density of states (10 atoms, 150 k-points, 1,400-point k-mesh for the density of states): 5 s on 16 vCPUs (AMD EPYC)."]}}